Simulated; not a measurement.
{"formula": "CuFeS2", "space_group": "I-42d", "property": "the electronic and static permittivities, Born charges and optical vibrations at Γ", "method": {"name": "the dielectric response, starting from the crystal as relaxed in r²SCAN", "program": "our DFT code", "run_in": "r²SCAN, with PBEsol+U's ε∞", "by_quantity": ["birefringence: PBEsol+U, on the structure from r²SCAN, of the electrons alone, at long wavelengths; in size", "electronic permittivity: PBEsol+U, on the structure from r²SCAN", "refractive index: PBEsol+U, on the structure from r²SCAN, of the electrons alone, at long wavelengths"], "in_general": "Perturbation theory gives the electronic permittivity and, except in most magnets, the Born charges. Where it can't take the ground state's functional, another stands in. Harmonic vibrations give the ions' part. Against measurements, r²SCAN's electronic permittivity was typically 5% off (HSE06's 2%), at worst 31% high or 66% low, and the top frequency 3%. Across 120 crystals, r²SCAN's static permittivity was typically 4% off below 20, and 21% above. Our DFT code gives the electrons' response and force constants. A repeat uses VASP. Our own scripts take slopes where runs give only forces or Berry phases, impose symmetry and sum rules, find the modes, and apply Gonze and Lee's formulas."}, "caution": "Some of these results are doubtful; see the notes after them.", "structure": {"cell": {"a": 5.262, "c": 10.398}, "sites": [["Cu", "4a", 0, 0, 0], ["Fe", "4b", 0, 0, 0.5], ["S", "8d", 0.2548, 0.25, 0.125]], "relaxed_in": "r²SCAN", "starting_structure": "a measured one from the Crystallography Open Database"}, "values": {"electronic_permittivity": "17.89 (in PBEsol+U, on the structure from r²SCAN)", "static_permittivity": 20.8, "refractive_index": "4.229 (in PBEsol+U, on the structure from r²SCAN)", "birefringence": "0.032 (in PBEsol+U, on the structure from r²SCAN)", "lowest_optical_vibration_at_Γ_in_cm⁻¹": "83 (in r²SCAN)", "highest_vibration_at_Γ_without_the_longitudinal_shift_in_cm⁻¹": "361 (in r²SCAN)", "highest_vibration_at_Γ_with_the_longitudinal_shift_in_cm⁻¹": 383}, "notes_on_the_results": {"notes": ["Our DFT code calculated the vibrations at Γ and the Born charges in r²SCAN, from the forces and the Berry phases with atoms moved, for the relaxed crystal, in its magnetic order. Perturbation theory here doesn't take that functional with spin, so the electronic permittivity is PBEsol+U's, on the same structure. HSE06 gave no electronic permittivity. The response to a field didn't converge with the k-points of our usual mesh, and no finer one was run. So PBEsol stood in, with a U of 3.5 eV on Fe. In our tests PBEsol+U's value was 8 to 34% above HSE06's in seven magnets, so it doesn't compare well with another crystal's in HSE06.", "Electronic permittivity ε∞, with the ions held: 17.98 in the plane of a and b and 17.71 along c, with a mean of 17.89. Well below the gap and above the vibrations, the mean gives a refractive index of 4.229, and the birefringence is 0.032, with the lower index for a field along c.", "Born charges in e, as means over directions: Cu +0.65, Fe +3.01, S −1.83 (principal values −3.18, −1.71 and −0.61).", "Static permittivity, with the ions free and the cell held: 20.8 in the plane of a and b and 20.7 along c, with a mean of 20.8. Of the 2.92 that the ions add to the mean, 0.90 comes from the vibration at 323 cm⁻¹ (kinetic energy 62% S and 36% Fe), 0.73 from that at 361 cm⁻¹ (73% S and 27% Fe) and 0.69 from that at 350 cm⁻¹ (69% S and 31% Fe). The lowest vibration that adds 0.1 or more is at 266 cm⁻¹ (75% S and 20% Cu), and adds 0.23. The polar vibrations' mean frequency, weighted by what each adds and taken over inverse squares, is 301 cm⁻¹. That leaves out those under 111 cm⁻¹, which together add only 0.09.", "Optical vibrations at Γ, without the longitudinal shift, in cm⁻¹: 83* (×2), 98*, 99, 111* (×2), 182* (×2), 196, 266*, 269* (×2), 291, 301, 323* (×2), 337, 343, 350* (×2), 361*. Those marked * are infrared-active. The lowest one's kinetic energy is 74% Cu and 19% S, and the highest one's 73% S and 27% Fe. With the field that a long polar wave brings, the highest frequency in any direction is 383 cm⁻¹.", "For comparison, the crystal was relaxed again and calculated wholly in PBEsol, with a U of 3.5 eV on Fe. Its volume there is 1.3% smaller. That gives a mean electronic permittivity of 18.46 and a static one of 21.1, with the lowest vibration at 80 cm⁻¹."], "on_the_method": {"caveats": ["Our DFT code calculated the vibrations at Γ and the Born charges in r²SCAN, from the forces and the Berry phases with atoms moved, for the relaxed crystal, in its magnetic order. Perturbation theory here doesn't take that functional with spin, so the electronic permittivity is PBEsol+U's, on the same structure. HSE06 gave no electronic permittivity. The response to a field didn't converge with the k-points of our usual mesh, and no finer one was run. So PBEsol stood in, with a U of 3.5 eV on Fe. In our tests PBEsol+U's value was 8 to 34% above HSE06's in seven magnets, so it doesn't compare well with another crystal's in HSE06."]}}, "run_times": {"this_calculation": ["Our DFT code, r²SCAN finite-difference Γ-point phonons with their ground state (8 atoms, 245 k-points, spin-polarised): 5.0 min on 16 vCPUs (AMD EPYC).", "Our DFT code, r²SCAN single point with Berry-phase polarisation (8 atoms, 7×7×7 k-mesh, spin-polarised): 66 s on 4 vCPUs (AMD EPYC).", "Our DFT code, r²SCAN single point with Berry-phase polarisation, 7 runs (8 atoms, 7×7×7 k-mesh, spin-polarised): 41 s to 3.1 min each on 16 vCPUs, summing to 11 min.", "Our DFT code, HSE06 single point (8 atoms, 75 k-points, spin-polarised): 1.7 min on 16 vCPUs (Intel Xeon).", "Our DFT code, HSE06 DFPT permittivity and Born charges with their ground state (8 atoms, 75 k-points, spin-polarised): 18 min on 32 vCPUs (AMD EPYC).", "Our DFT code, PBEsol+U single point, 4 runs (8 atoms, spin-polarised): from 7 s (75 k-points) to 23 s (245 k-points) on 4 vCPUs (AMD EPYC), summing to 68 s.", "Our DFT code, PBEsol+U single point with band energies, 2 runs (8 atoms, 245 k-points, bands at 128 k-points, spin-polarised): 14 to 26 s each on 16 vCPUs.", "Our DFT code, PBEsol+U single point with band energies, 4 runs (8 atoms, 245 k-points, spin-polarised): from 22 s (bands at 15 k-points) to 26 s (bands at 28 k-points) on 4 vCPUs (AMD EPYC), summing to 97 s.", "Our DFT code, PBEsol+U DFPT permittivity and Born charges with their ground state (8 atoms, 245 k-points, 384-point k-mesh for the field's response in a reduced basis, spin-polarised): 4.8 min on 16 vCPUs (AMD EPYC).", "Our DFT code, PBEsol+U relaxation (8 atoms, 147 k-points, spin-polarised, 5 steps): 45 s on 4 vCPUs (AMD EPYC).", "Our DFT code, PBEsol+U DFPT Γ-point phonons, permittivity and Born charges with their ground state (8 atoms, 245 k-points, 384-point k-mesh for the field's response in a reduced basis, spin-polarised): 7.5 min on 16 vCPUs (AMD EPYC).", "Together these used 18 vCPU-hours."]}}